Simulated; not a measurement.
{"formula": "Ti6CoZn", "space_group": "I4/mmm", "property": "magnetocrystalline anisotropy and orbital moments", "method": {"name": "r²SCAN with spin–orbit coupling, in the projected form, by second variation, summed by tetrahedra", "program": "dft", "known_error": "On 20 ferromagnetic metals in our tests, given their measured structures and orders, it had the measured easy direction for 16 and the anisotropy constant within a factor of two for 10, but another order can reverse its sign. r²SCAN has no unique form for spins that can tilt. On 60 random magnets with small cells, in the DFT code but with smearing, older PAW data and coarser k-meshes, the spin–orbit part in its multicollinear form, which we trust less, differed from the projected form's by a median of 21%, and had the other sign for 6. In the projected form, second variation came within 10% of self-consistent runs for 56 of the 58 of those that had both."}, "notes": ["In the calculated order, spins are opposed in all of the Co–Co pairs at 4.15 Å and in none at 5.87 Å. The real crystal's pattern can be another.", "The anisotropy is for 0 K, and includes the dipolar energy. We haven't tested the orbital moments against measurements.", "An element's sites are numbered as they come in the structure.", "The remaining notes are on the crystal's structure and ground state.", "r²SCAN puts the magnetic metals Cr, Fe and Co too low in energy beside many of their compounds, so one that has been made can seem unstable, most of all where that element is among its competing phases.", "r²SCAN can give a metal moments that are too large, or that the real one lacks, and can choose the wrong order."], "caution": "The crystal's structure or ground state is in some doubt; see the notes after the results.", "structure": {"cell": {"a": 4.152, "c": 14.672}, "sites": [["Ti", "4e", 0, 0, 0.25], ["Ti", "8g", 0, 0.5, 0.115], ["Co", "2a", 0, 0, 0], ["Zn", "2b", 0, 0, 0.5]], "relaxed_in": "r²SCAN", "starting_structure": "a calculated one from the Alexandria database"}, "values": {"anisotropy_constant_MJ_per_m3": 0.025, "anisotropy_energy_meV_per_magnetic_atom": 0.02, "easy_axis": "c", "hard_axis": "[110]", "direction_is_clear_of_the_k_point_error": true, "orbital_moments_μB": {"spins along c": {"Co": 0.053}, "spins along [1 −1 0]": {"Co": 0.052}}}, "ground_state": {"method": "r²SCAN", "program": "dft", "energy_above_hull_meV_per_atom": 60, "magnetic_order": "antiferromagnetic", "kind_of_order_is_decided_in_this_method": false}, "notes_on_the_results": {"notes": ["Spin–orbit coupling is added to the collinear state by second variation. In r²SCAN the spin moments within atomic spheres are Ti1 ±0.11, Co ±1.56 μB.", "The easiest direction is c. Spins along [1 −1 0] cost 0.0200 meV per magnetic atom more, and along [110], the hardest, 0.0222. The barrier between the first two is K = 0.0253 MJ/m³, to within about 0.0006 from the k-points and how they are summed. The order has less symmetry than the crystal, and this is for the domain whose spins are reversed by the shortest step along [1 −1 1] and kept by that along [111].", "In meV per magnetic atom, the energy along [1 −1 0] less that along c is made of +0.0150 from spin–orbit coupling in second variation with smearing, −0.0009 from removing the smearing and +0.0058 from the dipolar fields between the atoms (without a sample's shape). Half the change in each element's spin–orbit energy is Ti −0.0104, Co +0.0183, Zn +0.0069. That splits what two elements cause together equally between them, and would add up to the first part if second order were exact.", "Orbital moments are means over a site's atoms, projected on orthogonalised (Löwdin) atomic orbitals, in second variation, and positive where parallel to the atom's spin.", "The dipolar part is summed over the spin density of the run without spin–orbit coupling. It leaves out each atom's field on itself, taking an atom to be all the points that lie nearest to it. With touching spheres as the atoms, it would be +0.0055 meV per magnetic atom, in place of +0.0058.", "In its projected form, r²SCAN sees the spin density only along the direction that is being tested, so a tilt of the spins away from that direction has no exchange field.", "The finest k-mesh has 1,536 points. The directions' energies are summed on it by tetrahedra, which have no smearing but converge more slowly with the k-mesh. The density, the spin and orbital moments and the elements' shares have a Gaussian smearing of 0.1 eV. The PAW data and the cutoff, of 561 eV, are the defaults of the DFT code.", "The remaining notes are on the crystal's structure and ground state.", "The magnetic order is undecided, since the lowest states are too close to rank with confidence."]}, "run_times": {"this_property": ["r²SCAN single point (16 atoms, 192 k-points, spin-polarised): 89 s on 8 vCPUs (Intel Xeon).", "NumPy and SciPy, dipolar sum over the spin density: 14 s on 8 vCPUs (Intel Xeon).", "r²SCAN single point with force-theorem magnetic anisotropy, continued from the converged state (16 atoms, 192 k-points, 1,536-point k-mesh for the non-self-consistent bands, spin-polarised): 12 min on 8 vCPUs (Intel Xeon).", "Together these used 1.8 vCPU-hours."]}}